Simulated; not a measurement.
{"formula": "Sr2Pd4CuP3", "space_group": "P-4m2", "property": "electric field gradients and quadrupole couplings", "method": {"name": "r²SCAN", "program": "dft", "known_error": "In our tests on 74 crystals, 83 quadrupole couplings of various elements lay typically 10% from the measured ones, and within 25% four times in five, though small ones can be far off."}, "notes": ["The gradients are for atoms at rest. Vzz is the tensor's principal value of largest size. A coupling is the size of eQVzz/h, for the isotope's tabulated quadrupole moment Q (Stone, IAEA, INDC(NDS)-0833, 2021). A site's number counts its element's sites in the structure's order."], "caution": "Some of these results are doubtful; see the notes after them.", "values": {"sites": {"Sr": {"Vzz_1e21_V_per_m2": 0.22, "asymmetry": 0.96, "isotope": "87Sr", "quadrupole_coupling_size_MHz": 1.61, "highest_NQR_line_MHz": 0.248}, "Pd1": {"Vzz_1e21_V_per_m2": null}, "Pd2": {"Vzz_1e21_V_per_m2": null}, "Pd3": {"Vzz_1e21_V_per_m2": null}, "Cu": {"Vzz_1e21_V_per_m2": 2.99, "asymmetry": 0.0, "Vzz_axis": "along c", "isotope": "63Cu", "quadrupole_coupling_size_MHz": 15.9, "highest_NQR_line_MHz": 7.96}, "P1": {"Vzz_1e21_V_per_m2": -2.36, "asymmetry": 0.0}, "P2": {"Vzz_1e21_V_per_m2": -0.47, "asymmetry": 0.7}}}, "structure": {"cell": {"a": 4.294, "c": 9.749}, "sites": [["Sr", "2g", 0, 0.5, 0.2544], ["Pd", "1a", 0, 0, 0], ["Pd", "1b", 0.5, 0.5, 0], ["Pd", "2g", 0, 0.5, 0.6243], ["Cu", "1c", 0.5, 0.5, 0.5], ["P", "1d", 0, 0, 0.5], ["P", "2g", 0, 0.5, 0.8704]], "relaxed_in": "r²SCAN", "starting_structure": "a calculated one from the Alexandria database"}, "ground_state": {"method": "r²SCAN", "program": "dft", "energy_above_hull_meV_per_atom": 90, "magnetic_order": "none"}, "notes_on_the_results": {"notes": ["In 10²¹ V/m², Vzz comes out as +3.9 (asymmetry 0.00) at Pd1, +4.2 (asymmetry 0.00) at Pd2 and +9.32 (asymmetry 0.04) at Pd3. That isn't given as a value, since it's what is left of large parts that cancel, on which our codes have disagreed.", "By Löwdin's projections, Cu's d orbitals hold 9.80 electrons, and dxy + dx²−y² − (dxz + dyz)/2 − dz² is 0.00, with z along the axis of Vzz. These counts move charge from anions to cations, so they compare only between sites with like neighbours, and to about 0.03 electron. A positive imbalance makes Vzz more positive, but uneven p orbitals, which aren't counted, often outweigh it.", "At Sr, P1 and P2, a coarser mesh of k-points may change the gradient by up to a quarter, or by 0.04 × 10²¹ V/m² where it is small.", "Where the asymmetry is near 1, Vzz's sign and axis say little."]}, "run_times": {"this_property": ["r²SCAN single point with electric field gradients (10 atoms, 2,250 k-points): 29 s on 16 vCPUs (AMD EPYC).", "r²SCAN single point with electric field gradients (10 atoms, 1,024 k-points): 92 s on 4 vCPUs (Intel Xeon).", "r²SCAN single point (10 atoms, 486 k-points): 35 s on 4 vCPUs (AMD EPYC).", "Together these used 16 vCPU-minutes."]}}